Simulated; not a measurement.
{"formula": "Ca3Cu2Al2", "space_group": "Pbcm", "property": "Bader charges", "method": {"name": "r²SCAN, with Bader's analysis of the density", "program": "our DFT code", "known_error": "In our tests on over 100 crystals, our DFT code's and VASP's mean charges of an element differed by 0.01 e in the median, and by about 0.3 e at most, in perchlorates, where our DFT code's match a calculation with all the electrons."}, "notes": ["Sites are numbered by element in the order of the structure's list, and are given only where an element's atoms differ by 0.05 e or more.", "A Bader charge is not an oxidation state: in a salt it's usually smaller, and in an alloy it also counts how the atoms share the space.", "Our own script averages the atoms' charges, and gives any maximum of the density on a bond between two like atoms of a non-metal or metalloid to those atoms.", "Electrons between the atoms, as in an electride, count as an atom's unless the density has a maximum there."], "values": {"mean_charges_e": {"Ca": 1.31, "Cu": -1.55, "Al": -0.41}, "charges_of_unlike_sites_e": {"Al1": -0.01, "Al2": -0.81}, "mean_basin_volumes_Å3": {"Ca": 15.7, "Cu": 27.8, "Al": 28.8}}, "structure": {"cell": {"a": 5.802, "b": 8.297, "c": 13.311}, "sites": [["Ca", "4d", 0.1576, 0.2371, 0.25], ["Ca", "8e", 0.3605, 0.6115, 0.6006], ["Cu", "8e", 0.1148, 0.5267, 0.086], ["Al", "4c", 0.1238, 0.25, 0], ["Al", "4d", 0.3194, 0.5848, 0.25]], "relaxed_in": "r²SCAN", "starting_structure": "a calculated one from the Alexandria database"}, "ground_state": {"method": "r²SCAN", "program": "our DFT code", "energy_above_hull_meV_per_atom": 17, "magnetic_order": "none"}, "run_times": {"this_property": ["Our DFT code, r²SCAN single point with Bader charges (28 atoms, 140 k-points): 39 s on 16 vCPUs (Intel Xeon)."]}}